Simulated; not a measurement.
{"step": "Si–H → H in one of that atom's back bonds, in a cell of charge −1", "site": "a dangling bond on Si, backed by three Si (a centre of the Pb family)", "place": "0.7 Å into the Si₀.₇₅Ge₀.₂₅ from interface 2, strained Si₀.₇₅Ge₀.₂₅(110) under SiO₂", "stack": "SiO₂ on strained Si₀.₇₅Ge₀.₂₅(110)", "series": ["H that leaves one passivated site, to end in a back bond (at H124, a dangling bond on Si, backed by three Si (a centre of the Pb family)) in a stack of SiO₂ on strained Si₀.₇₅Ge₀.₂₅(110), by the charge", "the step X–H → H in one of that atom's back bonds, in a cell of charge −1 (X is the site's own atom), at the dangling bonds in a stack of SiO₂ on strained Si₀.₇₅Ge₀.₂₅(110)"], "model": "The clean cell has 231 atoms and is 10.9 × 11.5 Å in the plane. It repeats 19 Å of Si₀.₇₅Ge₀.₂₅ and 12 Å of amorphous SiO₂, with no vacuum. In the plane the Si₀.₇₅Ge₀.₂₅ has r²SCAN's lattice constant of Si (a = 5.444 Å). The alloy has its share of Ge in each plane, at random, but its atoms that bond to the film's anions are all Si, and so are those that bear H. Its band edges are those of a 16-atom cell, which in r²SCAN lay within 0.06 eV (about 10% of the gap) of the mean of six random 64-atom ones. The film is one small, fully bonded network of about 2.3 g/cm³, which stands in for the glass. The channel's atoms with one, two and three bonds to O number 10, 1 and 0 at interface 1, and 10, 0 and 0 at interface 2. The cell has the bonds of a model of SiO₂ on Si(110). That is one of 48 networks that were annealed by switching bonds under a model of springs, with six H atoms on chosen sorts of site. The learned potential PET-MAD relaxed the lowest, and r²SCAN chose among eight for a low energy, a clean gap, a small field in the channel and a usual density. The cell was aged until 47 anneals and pushes with PET-MAD proposed nothing that r²SCAN put 0.01 eV lower. r²SCAN then relaxed its atoms and its period. A real interface has many local structures, and this is only one.", "method": "Plane-wave PAW DFT in our DFT code, with waves that fade out about a cutoff of 510 eV and end at 561, the one k-point (¼, ¼, ¼) and 0.01 eV of Gaussian smearing. A model of springs sketched routes for this step, with its possible partners and the sides from which they meet. PET-MAD and another learned potential followed those, and proposed 4 routes. The meta-GGA r²SCAN took a single point at each one's top, and relaxed the ends of each, with all atoms free in a fixed lattice. It ran a climbing-image nudged elastic band of five inner images on 1 of them. The values in the screened hybrid HSE06 and the double range-separated hybrid HISS are single points on r²SCAN's structures. A charge's periodic images are removed by this study's own solution of Komsa and Pasquarello's model for layered dielectrics. A band edge is the bulk's in the same functional, lined up by the potential in its layer. Every functional's start, top and end were solved with a search for lower electronic states. This is one step at one site of one model, and another mechanism can be lower. The energies have no vibrations, tunnelling or temperature.", "known_errors": "Against 10 measured activation energies of H₂'s reaction with dangling bonds and of the H's loss, with zero-point terms, HSE06 was 0.35 eV off on average (16% of their size). That missed our marks, but beat predicting no change between like cases. The others' mean misses were: HISS 0.36 eV (17%), r²SCAN 0.39 eV (18%). At the Si and Ge of a channel, its barriers counted from H₂ in the gas were on average 0.33 eV too low (21%), and its energies to free an H atom 0.48 eV too high (18%). Some of the measured barriers count from H₂ dissolved in the oxide, which could move that first error by 0.1 eV (6%) either way. Those are all in Si, SiGe, SiC or SiO₂, and no other material's, passivant's or step's energy was checked. In 162 cases drawn at random, a wider search from another seed found a top over 0.1 eV lower in r²SCAN for 11, by up to 1.05 eV (65% of its barrier). In 124 cases, VASP's r²SCAN barrier on the same structures differed by 0.01 eV on average (0.9%).", "notes": ["In r²SCAN the end lies under 0.03 eV below the top, and so is hardly a minimum.", "The hybrids' values are single points on r²SCAN's path.", "In HSE06, HISS and r²SCAN throughout the step a carrier stays in the stack's own bands, or on atoms further from the site, so the reacting atoms have another charge than the cell's, and the energies have no correction."], "conventions": "The reaction energy is the end's less the start's. Each is this route's own local minimum, with the reactants or the products side by side, and their lowest form can lie well under it. Atoms keep their numbers in the clean stack, but for added ones and the site's own H, which follow those, and z runs across the layers. Each near atom is given in one periodic image, so a bond may cross the cell's edge. An IAO charge is an atom's charge in our DFT code's intrinsic atomic orbitals. This thin cell's gap is wider than the bulk's, so it can hold a carrier on atoms that it would leave in a thick layer.", "bonds_in_r²SCAN": {"broken": ["Si8–Si9"], "formed": ["Si9–H232"]}, "barrier_eV": {"HSE06": 1.99, "HISS": 2.15, "r²SCAN": 1.92}, "reverse_barrier_eV": {"HSE06": 0.0, "HISS": 0.01, "r²SCAN": 0.0}, "reaction_energy_eV": {"HSE06": 1.99, "HISS": 2.14, "r²SCAN": 1.92}, "agreement_of_the_functionals": {"spread_of_the_barrier": "0.23 eV, or 12% of HSE06's barrier", "all_give_the_reaction_energy_one_sign": true}, "paths": {"r²SCAN": {"distance_along_it_angstrom": [0.0, 0.41, 0.89, 1.33, 1.81, 2.24, 2.41], "uncorrected_energy_eV": [0.0, 0.07, 0.38, 1.01, 1.8, 1.92, 1.92], "lengths_angstrom": {"Si8–Si9": [2.35, 2.34, 2.32, 2.4, 2.72, 3.01, 3.09], "Si9–H232": [3.17, 3.0, 2.62, 2.19, 1.84, 1.66, 1.62]}}}, "hydrogen's_vibrations_in_r²SCAN": {"moving_atoms_with_all_others_held": ["H232"], "harmonic_modes_per_cm": {"start": [616, 660, 2205], "top": [617, 749, 1789], "end": [561, 721, 1835]}, "note": "The top's unstable mode needs atoms that are held here, so it isn't among these, and the top's zero-point term keeps a mode too many.", "zero_point_energy_to_add_eV": {"barrier": {"H": -0.02, "D": -0.014}, "reverse_barrier": {"H": 0.002, "D": 0.002}, "reaction_energy": {"H": -0.023, "D": -0.016}}}, "rates": {"about": "Estimates as (kT/h) exp(−barrier/kT), with any zero-point term above, and with no entropy or tunnelling. They are for atoms that already lie as at that end, so the supply of a reactant isn't in them. A barrier under 0.15 eV has none, nor has a path with no top between its ends, or an end that is held or that lies over a dip. The isotope ratio is from the harmonic partition functions of the modes above. An error of 0.1 eV is a factor of 18 at 125 °C, and of 6 at 400 °C.", "forward at 125 °C": {"log10_per_second": {"HSE06": -12.0, "HISS": -14.0, "r²SCAN": -11.1}, "spread_in_decades": 2.9, "rate_over_that_with_D_for_every_moving_H": 1.2}, "forward at 400 °C": {"log10_per_second": {"HSE06": -1.6, "HISS": -2.8, "r²SCAN": -1.1}, "spread_in_decades": 1.7, "rate_over_that_with_D_for_every_moving_H": 1.1}}, "electrons_in_HSE06": {"gap of Si₀.₇₅Ge₀.₂₅, eV": 0.9, "start": {"iao_charges": {"H232": -0.05, "Si8": 0.0, "Si9": 0.54}, "hirshfeld_spins": {"Si60": 0.02, "Si70": 0.02, "Si67": 0.01, "Si75": 0.01}}, "top": {"iao_charges": {"H232": -0.1, "Si8": -0.06, "Si9": 0.68}, "hirshfeld_spins": {"Si57": 0.01, "Si60": 0.01, "Si65": 0.01, "Si39": 0.01}}, "end": {"iao_charges": {"H232": -0.12, "Si8": -0.05, "Si9": 0.7}, "hirshfeld_spins": {"Si57": 0.01, "Si60": 0.01, "Si65": 0.01, "Si39": 0.01}}}, "ends_in_r²SCAN": {"start": [{"atom": "H232", "bonds_angstrom": {"Si8": 1.481}}, {"atom": "Si8", "bonds_angstrom": {"H232": 1.481, "Si4": 2.343, "Si9": 2.351, "Si19": 2.353}, "bond_angles_degrees": [107.3, 107.8, 108.2, 108.3, 109.5, 115.5]}, {"atom": "Si9", "bonds_angstrom": {"O184": 1.661, "Si7": 2.33, "Si8": 2.351, "Ge17": 2.402}, "bond_angles_degrees": [102.0, 106.9, 110.5, 111.4, 111.7, 114.4]}], "end": [{"atom": "H232", "bonds_angstrom": {"Si8": 1.605, "Si9": 1.623}, "bond_angles_degrees": [146.5]}, {"atom": "Si8", "bonds_angstrom": {"H232": 1.605, "Si4": 2.336, "Si19": 2.345}, "bond_angles_degrees": [102.9, 102.9, 107.1]}, {"atom": "Si9", "bonds_angstrom": {"H232": 1.623, "O184": 1.643, "Si7": 2.324, "Ge17": 2.388}, "bond_angles_degrees": [93.0, 98.6, 107.2, 114.3, 116.3, 124.1]}]}, "near_atoms_in_r²SCAN_angstrom": {"start": {"H232": [1.08, 1.11, -0.5], "Si8": [0.14, 1.09, 0.64], "Si9": [-1.12, -0.89, 0.59], "O184": [-1.98, -1.12, -0.81], "O192": [-1.35, 0.99, -2.21], "Si7": [0.28, -2.75, 0.62], "O169": [1.39, -0.74, -2.49], "O174": [1.31, -2.65, -0.69], "Si146": [-2.1, -0.45, -2.27], "Si19": [1.4, 1.11, 2.63], "O200": [3.05, -0.63, -0.48], "Si144": [2.3, -1.64, -1.48], "Si4": [-1.1, 3.08, 0.56], "Ge17": [-2.57, -0.84, 2.51], "O216": [-1.8, 3.25, -0.95], "Si18": [1.44, -2.74, 2.65], "Si12": [4.13, -0.76, 0.78], "O219": [3.06, 2.82, -0.56], "O196": [1.28, 3.4, -2.5], "Si1": [-1.08, -4.69, 0.48], "Si135": [2.34, 3.98, -1.42], "Si15": [2.76, 3.01, 2.71], "Si3": [0.31, 4.96, 0.71], "Si6": [4.05, 2.97, 0.78]}, "top, those over 0.1 Å from the start": {"H232": [0.0, 0.0, 0.0], "Si8": [0.6, 1.41, 0.4], "Si9": [-1.18, -1.0, 0.59], "O219": [3.16, 2.88, -0.6]}, "end, those over 0.1 Å from the start": {"H232": [-0.1, 0.02, 0.09], "Si8": [0.63, 1.42, 0.38], "Si9": [-1.22, -1.06, 0.58], "O184": [-2.07, -1.18, -0.82], "O219": [3.16, 2.89, -0.59]}}, "other_routes_in_r²SCAN": ["Its end relaxed to the start's bonds, or most of the way.", "Its end relaxed to the start's bonds, or most of the way.", "Its end relaxed to the start's bonds, or most of the way."], "run_times": ["r²SCAN relaxation in our DFT code (231 atoms): 51 s on 16 vCPUs (AMD EPYC).", "r²SCAN single point with a search for lower states in our DFT code, 4 runs (231 atoms): 155 to 611 s each on 16 vCPUs (AMD EPYC, Intel Xeon).", "sketches of the reaction's routes from a model of springs: 6 s on 2 vCPUs (AMD EPYC).", "searches for saddles and their ends with a learned potential, and not DFT (231 atoms): 21 s on one shared H100.", "r²SCAN single point in our DFT code, 4 runs (231 atoms): 93 to 213 s each on 16 vCPUs (AMD EPYC, Intel Xeon).", "r²SCAN relaxation of a reaction's end in our DFT code, 8 runs (231 atoms): 190 to 564 s each on 16 vCPUs (AMD EPYC, Intel Xeon, Intel Xeon 6975P-C).", "search of the reaction's routes with the learned potential PET-MAD (231 atoms): 897 s on 16 vCPUs (AMD EPYC).", "r²SCAN elastic band in our DFT code (231 atoms): 2,097 s on 32 vCPUs (Intel Xeon).", "HSE06 single point with a search for lower states in our DFT code, 4 runs (231 atoms): 572 to 1,040 s each on 32 vCPUs (AMD EPYC, Intel Xeon).", "HISS single point with a search for lower states in our DFT code, 4 runs (231 atoms): 578 to 1,511 s each on 32 vCPUs (AMD EPYC, Intel Xeon).", "r²SCAN displacements of hydrogen in our DFT code, 3 runs (231 atoms): 317 to 744 s each on 16 vCPUs (AMD EPYC, Intel Xeon)."]}